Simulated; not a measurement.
{"series": "SiHI3*, on the clean faces of conductors", "what_changes": "the face", "about": "These values are gathered from the members' own records, and the series may have further members that aren't given here. A pair of members is compared in the methods that have both. The methods disagree on it if two put it in opposite orders, each by more than any stated margin, and it's otherwise too close to tell if one is within that margin. Signs are counted likewise. A percentage is null where the mean size is within the margin. Agreement between methods doesn't show that they're right.", "quantities": [{"quantity": "the energy of SiHI3(g) → SiHI3*, in eV", "methods_and_checks": ["Plane-wave PAW DFT. rev-vdW-DF2 made the structures and vibrations, from starts that learned potentials proposed, and r²SCAN+rVV10, optB88-vdW and RPBE are single points on those structures. optB88-vdW is close kin to rev-vdW-DF2, so their agreement shows little, and RPBE has no dispersion, so it binds large fragments too weakly. A star marks what is adsorbed. Each fragment is alone in its cell on a clean face, where a film that grows is crowded and rough. Energies are electronic, with no zero-point energy unless they say so. Against 9 binding energies of H, O and small molecules on Ru, Rh and Ir, derived from measurements, the mean absolute error was 0.33 eV (29% of the mean size) in rev-vdW-DF2, 0.49 (43%) in r²SCAN+rVV10, 0.33 (29%) in optB88-vdW and 0.29 (25%) in RPBE. In rev-vdW-DF2, all of them were too strong. RPBE's error is mostly that of NH₃ and two alkanes, which it binds too weakly or not at all. In rev-vdW-DF2, 7 differences between them of over 0.2 eV (0.61 on average) were 25% off, and 100% had the right sign. So rev-vdW-DF2 missed our pass mark (0.2 eV and 25%, with differences under 50% off and 85% right in sign). Trends between faces are barely tested. No measured case had a halogen, a precursor or a large ligand, or was on Mo or a compound."], "members": [{"member": "C49-TiSi₂(021)", "rev-vdW-DF2": -0.66, "r²SCAN+rVV10": -0.56, "optB88-vdW": -0.73, "RPBE": 0.42}, {"member": "C54-TiSi₂(111)", "note": "In DFT 2 of its 5 starts didn't stay whole, and the lowest of those became SiI3* + H*, so this minimum may be a high and short-lived one, whose energy is no guide to how strongly the face binds it.", "rev-vdW-DF2": -0.67, "r²SCAN+rVV10": -0.64, "optB88-vdW": -0.75, "RPBE": 0.43}, {"member": "C54-TiSi₂(131)", "note": "In DFT 3 of its 5 starts didn't stay whole, and the lowest of those became SiH* + 3 I*, so this minimum may be a high and short-lived one, whose energy is no guide to how strongly the face binds it.", "rev-vdW-DF2": -2.96, "r²SCAN+rVV10": -2.83, "optB88-vdW": -2.98, "RPBE": -1.27}, {"member": "CoSi(100)", "note": "In DFT 1 of its 3 starts didn't stay whole, and the lowest of those became SiHI2* + I*, so this minimum may be a high and short-lived one, whose energy is no guide to how strongly the face binds it.", "rev-vdW-DF2": -2.85, "r²SCAN+rVV10": -3.02, "optB88-vdW": -2.85, "RPBE": -1.23}, {"member": "CoSi₂(110)", "note": "In DFT 1 of its 5 starts didn't stay whole, and the lowest of those became SiI3* + H*, so this minimum may be a high and short-lived one, whose energy is no guide to how strongly the face binds it.", "rev-vdW-DF2": -1.1, "r²SCAN+rVV10": -1.22, "optB88-vdW": -1.15, "RPBE": 0.19}, {"member": "CoSi₂(111)", "rev-vdW-DF2": -0.67, "r²SCAN+rVV10": -0.66, "optB88-vdW": -0.8, "RPBE": 0.31}, {"member": "CsCl-type RuSi(110)", "rev-vdW-DF2": -1.14, "r²SCAN+rVV10": -1.25, "optB88-vdW": -1.14, "RPBE": 0.25}, {"member": "Cu(111)", "note": "In DFT 1 of its 5 starts didn't stay whole, and the lowest of those became SiHI2* + I*, so this minimum may be a high and short-lived one, whose energy is no guide to how strongly the face binds it.", "rev-vdW-DF2": -0.86, "r²SCAN+rVV10": -1.15, "optB88-vdW": -0.93, "RPBE": 0.67}, {"member": "HfSi(210)", "note": "In DFT 2 of its 5 starts didn't stay whole, and the lowest of those became SiHI2* + I*, so this minimum may be a high and short-lived one, whose energy is no guide to how strongly the face binds it.", "rev-vdW-DF2": -2.52, "r²SCAN+rVV10": -2.5, "optB88-vdW": -2.55, "RPBE": -0.95}, {"member": "MnP-type RhSi(011)", "note": "In DFT 4 of its 5 starts didn't stay whole, and the lowest of those became SiI3* + H*, so this minimum may be a high and short-lived one, whose energy is no guide to how strongly the face binds it.", "rev-vdW-DF2": -0.88, "r²SCAN+rVV10": -0.93, "optB88-vdW": -0.97, "RPBE": 0.45}, {"member": "Mo₃Si(110)", "rev-vdW-DF2": -2.3, "r²SCAN+rVV10": -2.22, "optB88-vdW": -2.3, "RPBE": -0.71}, {"member": "Mo₅Si₃(110)", "rev-vdW-DF2": -0.88, "r²SCAN+rVV10": -0.9, "optB88-vdW": -0.92, "RPBE": 0.32}, {"member": "NbSi₂(10-12)", "note": "In DFT 3 of its 5 starts didn't stay whole, and the lowest of those became SiI2* + H* + I*, so this minimum may be a high and short-lived one, whose energy is no guide to how strongly the face binds it.", "rev-vdW-DF2": -1.69, "r²SCAN+rVV10": -1.69, "optB88-vdW": -1.58, "RPBE": -0.04}, {"member": "NiSi(111)", "rev-vdW-DF2": -0.8, "r²SCAN+rVV10": -0.82, "optB88-vdW": -0.86, "RPBE": 0.27}, {"member": "NiSi₂(111)", "rev-vdW-DF2": -0.69, "r²SCAN+rVV10": -0.69, "optB88-vdW": -0.83, "RPBE": 0.34}, {"member": "TaSi₂(10-12)", "rev-vdW-DF2": -0.68, "r²SCAN+rVV10": -0.64, "optB88-vdW": -0.77, "RPBE": 0.35}, {"member": "TiSi(210)", "note": "In DFT 1 of its 3 starts didn't stay whole, and the lowest of those became SiHI2* + I*, so this minimum may be a high and short-lived one, whose energy is no guide to how strongly the face binds it.", "rev-vdW-DF2": -2.28, "r²SCAN+rVV10": -2.09, "optB88-vdW": -2.19, "RPBE": -0.49}, {"member": "ZrSi₂(021)", "note": "In DFT 2 of its 5 starts didn't stay whole, and the lowest of those became SiHI2* + I*, so this minimum may be a high and short-lived one, whose energy is no guide to how strongly the face binds it.", "rev-vdW-DF2": -0.82, "r²SCAN+rVV10": -0.71, "optB88-vdW": -0.85, "RPBE": 0.67}, {"member": "hexagonal MoSi₂(10-11)", "rev-vdW-DF2": -0.7, "r²SCAN+rVV10": -0.7, "optB88-vdW": -0.83, "RPBE": 0.32}, {"member": "tetragonal MoSi₂(110)", "note": "In DFT 3 of its 5 starts didn't stay whole, and the lowest of those became SiI3* + H*, so this minimum may be a high and short-lived one, whose energy is no guide to how strongly the face binds it.", "rev-vdW-DF2": -3.08, "r²SCAN+rVV10": -2.99, "optB88-vdW": -3.07, "RPBE": -1.42}, {"member": "tetragonal MoSi₂(112)", "note": "It has a pose 0.83 eV lower in rev-vdW-DF2 that counts as broken, though its Si–I distance is only 3.20 Å, so its energy depends on where a bond is taken to end. In DFT 1 of its 6 starts didn't stay whole, and the lowest of those became SiHI2* + I*, so this minimum may be a high and short-lived one, whose energy is no guide to how strongly the face binds it.", "rev-vdW-DF2": -0.77, "r²SCAN+rVV10": -0.77, "optB88-vdW": -0.88, "RPBE": 0.3}, {"member": "tetragonal WSi₂(112)", "note": "It has a pose 0.85 eV lower in rev-vdW-DF2 that counts as broken, though its Si–I distance is only 3.24 Å, so its energy depends on where a bond is taken to end. In DFT 1 of its 6 starts didn't stay whole, and the lowest of those became SiHI2* + I*, so this minimum may be a high and short-lived one, whose energy is no guide to how strongly the face binds it.", "rev-vdW-DF2": -0.72, "r²SCAN+rVV10": -0.73, "optB88-vdW": -0.85, "RPBE": 0.29}, {"member": "δ-Ni₂Si(100)", "note": "In DFT 1 of its 2 starts didn't stay whole, and the lowest of those became SiI3* + H*, so this minimum may be a high and short-lived one, whose energy is no guide to how strongly the face binds it.", "rev-vdW-DF2": -2.43, "r²SCAN+rVV10": -2.61, "optB88-vdW": -2.33, "RPBE": -1.1}], "agreement": {"margin": 0.05, "all methods but RPBE": {"on_each_member's_sign": {"agree": 23, "disagree": 0}, "on_each_pair's_order": {"agree": 208, "disagree": 2, "too_close_to_tell": 43}}, "all methods": {"on_each_member's_sign": {"agree": 7, "disagree": 15, "too_close_to_tell": 1}, "on_each_pair's_order": {"agree": 176, "disagree": 27, "too_close_to_tell": 50}}, "r²SCAN+rVV10 against rev-vdW-DF2": {"on_each_member's_sign": {"agree": 23, "disagree": 0}, "on_each_pair's_order": {"agree": 216, "disagree": 2, "too_close_to_tell": 35}, "mean_difference": -0.00739, "mean_absolute_difference_as_percent_of_the_mean_size": 5.5, "mean_absolute_difference_in_changes_between_members_as_percent_of_their_mean_size": 13.0}, "optB88-vdW against rev-vdW-DF2": {"on_each_member's_sign": {"agree": 23, "disagree": 0}, "on_each_pair's_order": {"agree": 211, "disagree": 0, "too_close_to_tell": 42}, "mean_difference": -0.0417, "mean_absolute_difference_as_percent_of_the_mean_size": 4.9, "mean_absolute_difference_in_changes_between_members_as_percent_of_their_mean_size": 8.7}, "RPBE against rev-vdW-DF2": {"on_each_member's_sign": {"agree": 7, "disagree": 15, "too_close_to_tell": 1}, "on_each_pair's_order": {"agree": 179, "disagree": 24, "too_close_to_tell": 50}, "mean_difference": 1.33, "mean_absolute_difference_as_percent_of_the_mean_size": 94.9, "mean_absolute_difference_in_changes_between_members_as_percent_of_their_mean_size": 33.3}}}]}